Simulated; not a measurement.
{"formula": "MgSnSe2", "space_group": "R-3m", "property": "lattice thermal conductivity", "of": {"temperature_K": 600}, "method": {"name": "the phonons' Boltzmann equation with three-phonon, four-phonon and isotope scattering, and wave-like tunnelling between branches, on forces from r²SCAN", "program": "The DFT code, phono3py 4.13 and FourPhonon 1.3, with our own scripts for the force constants", "known_error": "In our tests near 300 K, some in PBEsol, crystals that were too anharmonic for this method or had imaginary modes came out at 0.3 to 4 times the measured value."}, "notes": ["The crystal is taken as perfectly ordered, and any mixing of its elements on one kind of site, as in a solid solution, would usually lower the conductivity, and greatly if their masses differ widely.", "Wavevectors q are in the reciprocal axes of the conventional cell.", "The values leave out spin–orbit coupling."], "caution": "Some of these results are doubtful; see the notes after them.", "structure": {"cell": {"a": 4.072, "c": 20.226}, "sites": [["Mg", "3a", 0, 0, 0], ["Sn", "3b", 0, 0, 0.5], ["Se", "6c", 0, 0, 0.2594]], "relaxed_in": "r²SCAN", "starting_structure": "a calculated one from the Alexandria database"}, "values": {"conductivity_W_per_m_K": null}, "ground_state": {"method": "r²SCAN", "program": "dft", "energy_above_hull_meV_per_atom": 89, "magnetic_order": "none"}, "notes_on_the_results": {"notes": ["The conductivity isn't settled, since in displacements as large as thermal motion's at 600 K the cubic forces are 33.6% of the harmonic ones, and we trust force constants of the lattice at rest only up to 30%. The fitted force constants give no imaginary phonon.", "Its phonons' widths are on average 39.2% of their frequencies, counting none as over 100%, where we trust this perturbation theory only up to 8%. Without four-phonon scattering, whose calculated rates are unsure once they are so high, the mean width would be 23.4%. The solution itself came to 0.66 W/(m K), as a mean over directions. That and the figures below may be far off, and count as no values. In our tests, crystals that were too anharmonic mostly came out at 0.4 to 0.9 times their measured conductivities, but CuI at 4 times. The force constants were fitted to the forces in 108 randomly displaced supercells, with Born charges found by perturbation theory with r²SCAN.", "By direction, the solution came to 0.63 W/(m K) in the plane of a and b, and 0.73 along c.", "The heat capacity is 1.70 MJ/(m³ K). In displacements as large as classical thermal motion's, the cubic forces are 34% of the harmonic ones. The strongest bonds set that figure, which says little of a loosely held atom. Over all the modes, most of which carry little heat, the phonons' widths are on average 39.2% of their frequencies, and would be 23.4% without four-phonon scattering. Four-phonon collisions make 30% of the scattering of those that carry the heat.", "Half of the heat is carried by phonons below 52 cm⁻¹, and nine tenths below 134, in a spectrum that reaches 275. Half is carried by free paths of over 0.80 nm, in modes that hold 2.2% of the heat capacity. Half is carried by phonons that are faster than 2.0 km/s, and half by those that live longer than 0.45 ps. These medians follow whichever modes still carry the heat, so more scattering can raise them.", "By frequency, in steps of 20 cm⁻¹ from zero, the shares of the heat are 17, 26, 11, 14, 10, 8, 5, 2, 1 and 2%, with 4% above 200. By branch, counted from the lowest at each wavevector, the first 6 carry 25, 19, 16, 8, 8 and 6%, and the other 6 together 17%.", "These are the 8 modes with the largest shares of the heat on this mesh of 3,249 wavevectors, each with its number of equivalent wavevectors, its frequency, speed and lifetime, and their joint share: branch 1 at q = (1/19, 0, 0), ×6, 12 cm⁻¹, 2.4 km/s, 12 ps, 3.3%; branch 3 at q = (1/19, 0, 0), ×6, 21 cm⁻¹, 4.2 km/s, 3.6 ps, 3.1%; branch 1 at q = (0, 1/19, 1/3), ×6, 17 cm⁻¹, 2.2 km/s, 12 ps, 2.8%; branch 2 at q = (1/19, 0, 1/3), ×6, 17 cm⁻¹, 2.3 km/s, 11 ps, 2.7%; branch 2 at q = (1/19, 0, 0), ×6, 13 cm⁻¹, 2.6 km/s, 6.8 ps, 2.3%; branch 1 at q = (1/19, 0, 1/3), ×6, 17 cm⁻¹, 2.2 km/s, 9.6 ps, 2.3%; branch 1 at q = (1/19, 1/19, 0), ×6, 19 cm⁻¹, 2.1 km/s, 11 ps, 2.0%; branch 1 at q = (1/19, 1/19, 2/3), ×12, 30 cm⁻¹, 2.0 km/s, 6.7 ps, 1.7%. The modes nearest Γ also stand for the longer waves that the mesh misses, so their shares, and those of the lowest frequencies, depend on the mesh. The four-phonon rates are sampled at random, so the lifetime and share of a mode that is scattered mostly that way can be far off.", "It would be 23% higher without four-phonon scattering, the same with one isotope of each element, and the same by relaxation times. Tunnelling between modes gives 59% of it, or 0.39 W/(m K), which is left out of the shares of the heat above. Our own correction for the longest sound waves, which phono3py's mesh samples poorly, gives 4% of the conductivity. In grains of 100 nm, whose walls scatter every phonon, it is 0.65 W/(m K), or 98% as much. That includes 0.39 W/(m K) of tunnelling, which was calculated again with the walls' scattering added to the modes' widths. Of the heat in those grains, tunnelling aside, half is carried below 58 cm⁻¹ and nine tenths below 137, and the lowest three branches carry 58%. With tunnelling, the conductivity within such a grain is 0.61 W/(m K) along a, 0.61 along b and 0.71 along c. Tunnelling isn't calculated again for the mean values without four-phonon scattering and with one isotope of each element, but is held at 0.39 W/(m K).", "By the fitted force constants, the lowest optical mode at Γ is 51 cm⁻¹, moving the atoms mostly perpendicular to c, with 59% of its kinetic energy on Sn and 40% on Se; and the lowest mode of the waves that double the cell, at q = (1/2, 0, 1/2), is 38 cm⁻¹, moving the atoms mostly along c, with 64% of its kinetic energy on Se and 36% on Sn. Under 40 cm⁻¹ the fit can be off by tens of cm⁻¹, and can hide a weak instability. A mode can be low because its atoms are heavy, so these shares needn't show which atom is held most loosely.", "At 600 K its phonons are strongly damped. Heat then also shifts their frequencies, which is left out, and can change the value by a third or more.", "A separate calculation of its harmonic spectrum, by frozen waves, found no imaginary mode at its own wavevectors.", "The remaining notes are on the crystal's structure and ground state.", "At its size, the gap in r²SCAN is typically 20 to 40% too narrow, by our tests, and can be under half the real one."]}, "run_times": {"this_property": ["Drawing of randomly displaced supercells: 1 s on 4 vCPUs (AMD EPYC).", "r²SCAN single point, 16 runs: from 6 s (32 atoms, 12 k-points) to 39 s (32 atoms, 24 k-points) on 16 vCPUs, summing to 4.9 min.", "r²SCAN single point, 96 runs: from 9 s (16 atoms, 2×2×2 k-mesh) to 84 s (24 atoms, 18 k-points) on 4 vCPUs (Intel Xeon), summing to 53 min.", "r²SCAN DFPT permittivity and Born charges with their ground state (4 atoms, 256 k-points, further k-points of its own for the field's response): 72 s on 4 vCPUs (Intel Xeon).", "phono3py and FourPhonon, phonon Boltzmann transport with three-phonon scattering and randomly sampled four-phonon processes, after a fit of force constants to given forces (4 atoms, 3,249 three-phonon q-points): 2.7 min on 16 vCPUs (AMD EPYC).", "Together these used 5.6 vCPU-hours."]}}